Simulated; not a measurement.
{"formula": "Au6Zn3Ga", "space_group": "P2_1/m", "property": "electric field gradients and quadrupole couplings", "method": {"name": "r²SCAN", "program": "dft", "known_error": "These runs use's own PAW data, which differ from the ground state's."}, "notes": ["The gradients are for atoms at rest. Vzz is the tensor's principal value of largest size. A coupling is the size of eQVzz/h, for the isotope's tabulated quadrupole moment Q (Stone, IAEA, INDC(NDS)-0833, 2021). A site's number counts its element's sites in the structure's order.", "Spin–orbit coupling is left out, which can move the gradients at and beside Au. In our tests it moved some heavy elements' by next to nothing, and Bi's in Bi₂Se₃ by over half."], "caution": "Some of these results are doubtful; see the notes after them.", "structure": {"cell": {"a": 7.969, "b": 4.492, "c": 9.902, "beta": 109.8}, "sites": [["Au", "2e", -0.0236, 0.25, 0.4098], ["Au", "2e", 0.2161, 0.25, 0.04], ["Au", "2e", 0.3063, 0.25, 0.3491], ["Au", "2e", 0.4599, 0.25, 0.6447], ["Au", "2e", 0.6113, 0.25, 0.1876], ["Au", "2e", 0.8892, 0.25, 0.8045], ["Zn", "2e", 0.17, 0.25, 0.7179], ["Zn", "2e", 0.7063, 0.25, 0.5032], ["Zn", "2e", 0.9233, 0.25, 0.1237], ["Ga", "2e", 0.587, 0.25, 0.9192]], "relaxed_in": "r²SCAN", "starting_structure": "a calculated one from the Alexandria database"}, "values": {"sites": {"Au1": {"Vzz_1e21_V_per_m2": 6.17, "asymmetry": 0.1, "Vzz_axis": "along a (towards a neighbouring Au)", "isotope": "197Au", "quadrupole_coupling_size_MHz": 81.6, "highest_NQR_line_MHz": 40.9}, "Au2": {"Vzz_1e21_V_per_m2": -8.19, "asymmetry": 0.85, "Vzz_axis": "at 69° to its shortest bond (to Ga)", "isotope": "197Au", "quadrupole_coupling_size_MHz": 108, "highest_NQR_line_MHz": 60.3}, "Au3": {"Vzz_1e21_V_per_m2": 10.4, "asymmetry": 0.02, "Vzz_axis": "towards a neighbouring Au", "isotope": "197Au", "quadrupole_coupling_size_MHz": 138, "highest_NQR_line_MHz": 68.9}, "Au4": {"Vzz_1e21_V_per_m2": -9.32, "asymmetry": 0.65, "Vzz_axis": "along c", "isotope": "197Au", "quadrupole_coupling_size_MHz": 123, "highest_NQR_line_MHz": 65.9}, "Au5": {"Vzz_1e21_V_per_m2": 5.44, "asymmetry": 0.18, "Vzz_axis": "at 39° to its shortest bond (to Ga)", "isotope": "197Au", "quadrupole_coupling_size_MHz": 71.9, "highest_NQR_line_MHz": 36.1}, "Au6": {"Vzz_1e21_V_per_m2": 12.4, "asymmetry": 0.05, "Vzz_axis": "at 31° to its shortest bond (to Zn)", "isotope": "197Au", "quadrupole_coupling_size_MHz": 163, "highest_NQR_line_MHz": 81.7}, "Zn1": {"Vzz_1e21_V_per_m2": 3.61, "asymmetry": 0.05, "isotope": "67Zn", "quadrupole_coupling_size_MHz": 10.7, "highest_NQR_line_MHz": 3.19}, "Zn2": {"Vzz_1e21_V_per_m2": 2.71, "asymmetry": 0.36, "isotope": "67Zn", "quadrupole_coupling_size_MHz": 8.0, "highest_NQR_line_MHz": 2.34}, "Zn3": {"Vzz_1e21_V_per_m2": -1.9, "asymmetry": 0.92, "isotope": "67Zn", "quadrupole_coupling_size_MHz": 5.62, "highest_NQR_line_MHz": 1.51}, "Ga": {"Vzz_1e21_V_per_m2": 6.71, "asymmetry": 0.84, "isotope": "69Ga", "quadrupole_coupling_size_MHz": 27.7, "highest_NQR_line_MHz": 15.4}}}, "ground_state": {"method": "r²SCAN", "program": "dft", "energy_above_hull_meV_per_atom": 43, "magnetic_order": "none"}, "notes_on_the_results": {"notes": ["At Au1, a coarser mesh of k-points changes the gradient by 11%.", "At Au2, a coarser mesh of k-points changes the gradient by 6%.", "At Au5, a coarser mesh of k-points changes the gradient by 11%.", "By Löwdin's projections in the DFT code, Au3's d orbitals hold 9.77 electrons, and dxy + dx²−y² − (dxz + dyz)/2 − dz² is −0.02, with z along the axis of Vzz; Au4's d orbitals hold 9.74 electrons, and dxy + dx²−y² − (dxz + dyz)/2 − dz² is +0.05, with z along the axis of Vzz; Au6's d orbitals hold 9.77 electrons, and dxy + dx²−y² − (dxz + dyz)/2 − dz² is −0.01, with z along the axis of Vzz. These counts move charge from anions to cations, so they compare only between sites with like neighbours, and to about 0.03 electron. A positive imbalance makes Vzz more positive, but uneven p orbitals, which aren't counted, often outweigh it.", "The gradient at Au1, Au2, Au3, Au4, Au5 and Au6 is less sure than the known error says. Those of linear gold(I) were 11 to 38% too small, and those of square-planar gold(III) up to 1.9 mm/s off, most of all where the measured one is near zero.", "At Zn1, Zn2, Zn3 and Ga, a coarser mesh of k-points may change the gradient by up to a quarter, or by 0.04 × 10²¹ V/m² where it is small.", "Where the asymmetry is near 1, Vzz's sign and axis say little."]}, "run_times": {"this_property": ["r²SCAN single point with electric field gradients (20 atoms, 576 k-points): 2.5 min on 16 vCPUs (Intel Xeon).", "r²SCAN single point with electric field gradients on a coarser k-mesh as a check (20 atoms, 280 k-points): 43 s on 16 vCPUs (Intel Xeon).", "r²SCAN single point (20 atoms, 280 k-points): 74 s on 16 vCPUs (Intel Xeon).", "Together these used 71 vCPU-minutes."]}}